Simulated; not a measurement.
{"formula": "MgCrP2O7", "space_group": "P2_1/c", "property": "Bader charges", "method": {"name": "r²SCAN+U (U = 1 eV on Cr), with Bader's analysis of the density", "program": "our DFT code", "known_error": "In our tests on over 100 crystals, our DFT code's and VASP's mean charges of an element differed by 0.01 e in the median, and by about 0.3 e at most, in perchlorates, where our DFT code's match a calculation with all the electrons."}, "notes": ["Sites are numbered by element in the order of the structure's list, and are given only where an element's atoms differ by 0.05 e or more.", "A Bader charge is not an oxidation state: in a salt it's usually smaller, and in an alloy it also counts how the atoms share the space.", "Our own script averages the atoms' charges, and gives any maximum of the density on a bond between two like atoms of a non-metal or metalloid to those atoms.", "The remaining notes are on the crystal's structure and ground state.", "In our tests on oxides, the gap in r²SCAN with a U missed measured ones by 0.5 eV on average, and was about as often too wide as too narrow.", "r²SCAN+U can choose the wrong magnetic order, or give one to a crystal that really has none."], "values": {"mean_charges_e": {"Mg": 1.78, "Cr": 1.56, "P": 3.9, "O": -1.59}, "charges_of_unlike_sites_e": {"O1": -1.6, "O2": -1.59, "O3": -1.59, "O4": -1.63, "O5": -1.61, "O6": -1.58, "O7": -1.55}, "mean_basin_volumes_Å3": {"Mg": 5.1, "Cr": 11.1, "P": 2.7, "O": 15.0}}, "structure": {"cell": {"a": 7.008, "b": 8.312, "c": 9.265, "beta": 109.88}, "sites": [["Mg", "4e", 0.1875, 0.0676, 0.3143], ["Cr", "4e", 0.2595, 0.0623, 0.8886], ["P", "4e", 0.0403, 0.7273, 0.9722], ["P", "4e", 0.4302, 0.7428, 0.2492], ["O", "4e", -0.0025, 0.5878, 0.8621], ["O", "4e", 0.0445, 0.6116, 0.3919], ["O", "4e", 0.1105, 0.2413, 0.4409], ["O", "4e", 0.2576, 0.6881, 0.0917], ["O", "4e", 0.3727, 0.5978, 0.7965], ["O", "4e", 0.3787, 0.2487, 0.2961], ["O", "4e", 0.4476, 0.6096, 0.3654]], "relaxed_in": "r²SCAN+U (U = 1 eV on Cr)", "starting_structure": "a calculated one from the Materials Project"}, "ground_state": {"method": "r²SCAN+U", "program": "our DFT code", "energy_above_hull_meV_per_atom": 39, "magnetic_order": "antiferromagnetic"}, "notes_on_the_results": {"notes": ["The remaining notes are on the crystal's structure and ground state.", "Another structure of this formula, one from the Materials Project in space group P-1, lies 28 meV per atom below the crystal."]}, "run_times": {"this_property": ["Our DFT code, r²SCAN+U single point with Bader charges (44 atoms, 72 k-points, spin-polarised): 84 s on 16 vCPUs (AMD EPYC)."]}}